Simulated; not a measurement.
{"formula": "Ag2CuInSe4", "space_group": "I-42m", "property": "orbital make-up of the electronic states", "method": {"name": "r²SCAN, with Löwdin's projections of the states", "program": "our DFT code", "known_error": "In our tests on 61 crystals, our DFT code and VASP agreed within 0.05 eV on a centre and 1 point on a share nine times in ten, but another choice of orbitals often changes a share by 10 to 60% of itself, and typically moves a centre by 0.1 eV, or by 0.3 for an early metal's d and 0.7 for a metal's p."}, "notes": ["Our DFT code projects the states on free atoms' orbitals, made orthogonal by Löwdin's method, and our own script averages over energy, so counts and shares are approximate.", "A shell's centre is the mean energy of the middle 80% of its filled states, over all its element's atoms, and its marks are the means around their 10% and 90% points. Its count includes its share of the bonds, so a formally empty shell has one too.", "Energies are from the Fermi level, and states are counted down to −12 eV, or −17 for In 5s, In 5p and Se 4p. A shell may have gaps between its marks, so its centre is a mean and needn't be a level. Weight in a distant band can pull a mark far out, and the centre too.", "Densities of states are of both spins, and are converged to about 5%, except beside narrow peaks and in dips. Those at the Fermi level are averaged over about 0.1 eV, so beside a steep edge they take in its tail.", "The rest of the states lies in shells that aren't named, such as most elements' outer s, or in no orbital, as between the atoms. Most metals' empty p shells aren't projected on, so their neighbours' counts and shares take in part of that weight.", "These states are calculated without spin–orbit coupling, which would split In 5p and Se 4p."], "structure": {"cell": {"a": 7.215, "c": 7.04}, "sites": [["Ag", "4d", 0, 0.5, 0.25], ["Cu", "2a", 0, 0, 0], ["In", "2b", 0, 0, 0.5], ["Se", "8i", 0.1761, 0.1761, 0.2287]], "relaxed_in": "r²SCAN", "starting_structure": "a calculated one from the Alexandria database"}, "values": {"filled_shells": {"Ag 4d": {"electrons_per_atom": 9.7, "centre_eV": -4.28, "lower_mark_eV": -5.3, "upper_mark_eV": -2.9}, "Cu 3d": {"electrons_per_atom": 9.6, "centre_eV": -2.01, "lower_mark_eV": -3.3, "upper_mark_eV": -0.6}, "In 5s": {"electrons_per_atom": 1.1, "centre_eV": -6.12, "lower_mark_eV": -12.6, "upper_mark_eV": -2.8}, "In 5p": {"electrons_per_atom": 1.6, "centre_eV": null, "lower_mark_eV": null, "upper_mark_eV": -1.7}, "Se 4p": {"electrons_per_atom": 4.6, "centre_eV": -2.98, "lower_mark_eV": -5.5, "upper_mark_eV": -0.6}}, "states_at_the_fermi_level_per_eV_per_atom": 0.5, "mean_states_per_eV_per_atom_in_ranges_from_the_fermi_level": {"−1.5 to 0 eV": 0.65, "−0.3 to 0 eV": 0.73, "0 to 0.3 eV": 0.4, "0 to 1.5 eV": 0.17}, "shares_at_the_fermi_level_percent": {"Se 4p": 66, "Cu 3d": 19, "Ag 4d": 9, "In 5p": 1, "the rest": 5}, "states_at_the_fermi_level_per_eV_per_atom_of_its_element": {"Ag 4d": 0.18, "Cu 3d": 0.76, "In 5s": 0.005, "In 5p": 0.026, "Se 4p": 0.66}}, "ground_state": {"method": "r²SCAN", "program": "our DFT code", "energy_above_hull_meV_per_atom": 96, "magnetic_order": "none"}, "notes_on_the_results": {"notes": ["Part of In 5p lies far down, among the s bands, which pull its lower mark down to −13.4 eV, and can pull its centre too, which comes out at −6.24 eV, so neither is given as a value.", "Within 1.5 eV of the Fermi level the density of states, per eV and atom and averaged over about 0.1 eV, is highest (0.94) at −0.25 eV. Within 1.5 eV of the Fermi level it is lowest (0.007) at +1.30 eV."]}, "run_times": {"this_property": ["Our DFT code, r²SCAN single point with density of states (8 atoms, 7×7×7 k-mesh, 13×13×13 k-mesh for the density of states): 40 s on 16 vCPUs (Intel Xeon)."]}}